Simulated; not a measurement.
{"formula": "CeCuSbH", "space_group": "P3m1", "property": "refractive index and optical absorption", "method": {"name": "r²SCAN by independent particles, moved to HSE06's gap, without excitons, local fields, phonons or spin–orbit coupling", "program": "dft", "known_error": "In our test on PbTe, whose gap spin–orbit coupling nearly closes, this method falsely made it a solar cell of 28% efficiency."}, "notes": ["In a magnet one shift for all transitions is crude, and those within an ion's own shell, which colour many such crystals, are missing. If p, d or f levels of Sb form a band edge, spin–orbit coupling mixes them, which can brighten a weak or forbidden transition, though not one that parity forbids. r²SCAN misplaces the f levels of Ce, so the transitions from or to them are unreliable.", "Spin–orbit coupling, which is left out, splits a partly filled f shell, and may change the gap and this spectrum markedly.", "The onsets share the error of HSE06's gap. We have no test on such magnets, and in our tests on 44 magnetic insulators of 3d metals HSE06 missed the measured gap by 0.7 eV on average.", "The remaining notes are on the crystal's structure and ground state.", "r²SCAN leaves the 4f electron of trivalent Ce at the Fermi level, which can make an insulator a metal. A partly filled 4f shell has several states in r²SCAN, and a calculation can end in one that is up to 0.1 eV per atom above the lowest.", "Beside the open 4f shell of trivalent Ce, Eu or Yb, the gap in r²SCAN usually opens at the 4f levels, and was 4 to 8 times too narrow in our tests on five oxides.", "With spin–orbit coupling a gap in r²SCAN is usually too narrow, so it needn't be nearer the real one than the gap without.", "r²SCAN can choose the wrong magnetic order, or give one to a crystal that really has none."], "caution": "Some of these results are doubtful; see the notes after them.", "values": {"refractive_index_at_long_wavelengths": 4.0, "electronic_permittivity": 16.0, "refractive_index_at_589_nm": 4.82, "refractive_index_at_589_nm_by_polarisation": {"across c": 4.95, "along c": 4.61}, "birefringence_at_long_wavelengths": 0.059, "birefringence_at_589_nm": 0.336, "abbe_number": null, "onset_of_direct_absorption_at_1_per_μm_eV": 1.26, "onset_above_band_gap_eV": 0.28, "onset_of_direct_absorption_at_10_per_μm_eV": 1.35, "direct_absorption_at_589_nm_per_μm": 40, "efficiency_of_an_ideal_solar_cell_0.5_μm_thick_by_direct_absorption_percent": 23.4}, "structure": {"cell": {"a": 4.357, "c": 4.511}, "sites": [["Ce", "1a", 0, 0, 0], ["Cu", "1b", "1/3", "2/3", 0.4064], ["Sb", "1c", "2/3", "1/3", 0.5301], ["H", "1b", "1/3", "2/3", 0.0438]], "relaxed_in": "r²SCAN", "starting_structure": "a calculated one from the Alexandria database"}, "ground_state": {"method": "r²SCAN", "program": "dft", "energy_above_hull_meV_per_atom": 0, "magnetic_order": "antiferromagnetic", "kind_of_order_is_decided_in_this_method": false}, "notes_on_the_results": {"notes": ["Spin–orbit coupling takes much of r²SCAN's gap, so this spectrum, which lacks it, may be far from the real one.", "Every transition is moved up by 0.47 eV, which makes the least direct gap 1.26 eV, as in HSE06. The band gap in HSE06 is 0.98 eV, and without phonons nothing is absorbed between the two.", "The transition across r²SCAN's least direct gap is weak: its Kane energy 2|p|²/m is 0.10 eV, as a mean over polarisations (0.04 across c and 0.21 along c). The first transition at that point whose mean Kane energy is 1 eV or more lies 2.47 eV higher. But absorption is strong just above that gap, so the transition across the least direct gap doesn't describe the edge.", "Up to 8 eV, the mean ε₂, smoothed by 0.1 eV, has a peak of 20 at 2.3 eV.", "Light of 589 nm lies above the direct gap, so the index there is the real part of a complex one, which we haven't tested and which can change fast with the wavelength. The mean index doesn't rise from 656 nm to 486, where it is 4.80 and 3.86, so it has no Abbe number.", "Sunlight (AM1.5G) offers 49.5 mA/cm² above the band gap of 0.98 eV, of which a film 500 nm thick on a mirror, with no reflection at its front, absorbs 37.3 by direct transitions. With only the radiative loss of a perfect absorber with that gap, a film's efficiency would be 23.4%.", "The order of its spins splits polarisations that the given structure makes alike, so the spread of the onsets is unsure, and the birefringence may owe something to that order.", "The remaining notes are on the crystal's structure and ground state.", "The magnetic order is undecided, since the lowest states are too close to rank with confidence.", "The gap depends on the order: in r²SCAN and on the same k-points, another state, with a net moment of 1.0 μB per formula unit, has a gap that is 0.13 eV narrower."]}, "run_times": {"this_property": ["HSE06 single point with band energies, 2 runs (8 atoms, 60 k-points, bands at 13 k-points, spin-polarised): 5.8 to 8.9 min each on 16 vCPUs (Intel Xeon).", "PBEsol+U single point, 2 runs (8 atoms, 18 k-points, spin-polarised): 27 to 33 s each on 4 vCPUs (Intel Xeon).", "PBEsol+U search for the lowest filling of the orbitals (8 atoms, 18 k-points, spin-polarised, light settings): 84 s on 4 vCPUs (Intel Xeon).", "r²SCAN single point with independent-particle optics, 2 runs (8 atoms, 400 k-points, spin-polarised): 27 s (1 k-point for the optics, 36 empty bands) and 4.7 min (54 empty bands, k·p interpolation between the k-points) on 16 vCPUs (AMD EPYC).", "Together these used 5.5 vCPU-hours."]}}